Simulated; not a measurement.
{"formula": "Sn2MoO6", "space_group": "P4_2/mnm", "property": "band gap and magnetic moments under pressure", "method": {"name": "r²SCAN+U (U = 2.7 eV on Mo), from cells of slightly less and more volume with the shape and atoms relaxed, at 0 K", "program": "dft", "known_error": "In our tests of r²SCAN on nine mostly stiff crystals without moments, the gap's dE/d ln V was on average 1.0 eV from the measured one and its dE/dP 7 meV per GPa, though a soft crystal's error per GPa can be many times that, and those tests say nothing of a magnet's slopes."}, "notes": ["The slopes leave out spin–orbit coupling, which can change them.", "The remaining notes are on the crystal's structure and ground state.", "The gap in r²SCAN+U may be too narrow, but a U on Mo or W can also open a gap in a crystal that is really a metal.", "r²SCAN+U can choose the wrong magnetic order, or give one to a crystal that really has none."], "caution": "Some of these results are doubtful; see the notes after them.", "values": {"gap_slope_with_pressure_meV_per_GPa": 3.2, "gap_slope_with_log_volume_eV": -0.7, "least_direct_gap_slope_with_log_volume_eV": -0.7, "log_moment_slope_with_log_volume": 0.2, "hydrostatic_bulk_modulus_GPa": 219}, "structure": {"cell": {"a": 4.725, "c": 9.626}, "sites": [["Sn", "4e", 0, 0, 0.3329], ["Mo", "2a", 0, 0, 0], ["O", "4f", 0.3011, 0.3011, 0], ["O", "8j", 0.3061, 0.3061, 0.3344]], "relaxed_in": "r²SCAN+U (U = 2.7 eV on Mo)", "starting_structure": "a calculated one from the Alexandria database"}, "ground_state": {"method": "r²SCAN+U", "program": "dft", "energy_above_hull_meV_per_atom": 17, "band_gap_eV": 1.58, "band_gap_with_spin_orbit_eV": 1.59, "magnetic_order": "antiferromagnetic"}, "notes_on_the_results": {"notes": ["With 2% less and more volume (steps of 0.02 in ln V), and the shape and atoms relaxed, in the same magnetic order, the pressure changes by +4.60 and −4.18 GPa, which is a bulk modulus of 219 GPa. Each 1% of volume changes a by 0.40% and c by 0.21%.", "The r²SCAN+U gap changes by +13 meV when squeezed and by −15 meV when stretched, so dE/d ln V is −0.70 eV and dE/dP is 3.2 meV per GPa.", "The gap stays direct, so the least direct gap has nearly the same slope.", "The integral of the spin density's size, which is 0.24 μB per atom, changes by −0.39% when squeezed and by +0.41% when stretched, so d ln m/d ln V is 0.20.", "Its elastic constants didn't settle whether the structure is mechanically stable, and these results are for it with its symmetry kept.", "A slope of under 1 eV in the volume is within the method's error, so even its sign is unsure."]}, "run_times": {"this_property": ["r²SCAN+U relaxation in a fixed cell, 6 runs (36 atoms, 90 k-points, spin-polarised): from 59 s (2 steps) to 6.2 min (5 steps) on 16 vCPUs (AMD EPYC), summing to 14 min.", "r²SCAN+U single point with band energies, 3 runs (36 atoms, 90 k-points, bands at 65 k-points, spin-polarised): 91 s to 3.3 min each on 16 vCPUs (AMD EPYC), summing to 7.9 min.", "Together these used 5.8 vCPU-hours."]}}